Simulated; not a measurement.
{"molecule": "FeOCl2", "what": "The cross section and rate for the ionisation of dichlorooxoiron by electrons, with its polarisability, in the gas", "formula": "Cl2FeO", "about": "Each species is calculated as one molecule in vacuum, in its lowest form found. Molecules are chosen to fill series, and some have never been made.", "series": ["The ions of MOCl2, in the gas", "The ions of Fe(O)X2, in the gas", "The ions of FeOClₙ, in the gas"], "method": {"structure": "The lowest form found of the neutral, a quintet, from starts that the learned potential OrbMol-v2 proposed. It was relaxed in ωB97X-D3(BJ), in PySCF.", "cross_section": "The binary-encounter-Bethe (BEB) model of Kim and Rudd (Phys. Rev. A 50, 3954), a formula with no fitted constant, on the binding and kinetic energies of Hartree–Fock orbitals from PySCF 2.15.1. Those are in def2-TZVP. The level with the largest share (55%) of the orbital that ωB97X-D3(BJ)'s ion lacks is moved to ωB97M-V's vertical ionisation energy, as is any that lies above that, and the others keep Hartree–Fock's energies, which are often too deep. The rates depend strongly on those levels, so they're rougher than the peak. It's the total over all the ions that a collision gives, but leaves out excitation followed by autoionisation. Orbitals of like energies are listed together. Atoms beyond Ne have that basis uncontracted, and SBKJC core potentials, after Huo and Kim (Chem. Phys. Lett. 319, 576). Ionisation from those cores is left out.", "on_G₀W₀'s_levels": "The same sum, on ωB97X-D3(BJ)'s orbitals in that basis, with their binding energies from PySCF's G₀W₀ (density-fitted, by analytic continuation), and with no level moved. Each estimates a band of the photoelectron spectrum, without spin–orbit coupling, though beyond about 20 eV a real band often breaks up into satellites. Levels that DFT puts deeper than 40 eV only keep DFT's energies, and are marked so. A level's make-up is Löwdin's, in the free atoms' orbitals. Each spin has levels of its own, which only roughly stand for the ion's multiplets.", "dipole_and_polarisability": "ωB97M-V without its VV10 term, in PySCF, with all electrons in x2c-TZVPPall and diffuse functions. The polarisability is the electronic part alone, from the dipole in small static fields."}, "checks_against_measurements": ["On 1 measured peak cross section of a transition metal's compound, BEB on Hartree–Fock's levels is off by 0.30 Å² (2.0%), but that is too few to judge. BEB on G₀W₀'s levels is off by 9.7%.", "The rates, and the cross sections away from the peak, aren't checked.", "On 23 measured first photoelectron bands of transition metals' compounds (mostly closed shells), G₀W₀ is off by a mean of 0.25 eV (2.6%) and at most 0.7 eV, which passes the limit of 5% that was set beforehand. Their deeper levels aren't checked.", "On 16 measured polarisabilities (of hydrides, halides, three metallocenes and OsO4), ωB97M-V is off by a mean of 0.31 Å³ (3.6%), which passes the limit of 6% that was set beforehand, as do its trends. It had no case like this one, so this counts as unchecked."], "doubts": ["Some of these results are doubtful; see the notes after them."], "vertical_ionisation_energy_eV": {"ωB97M-V": 11.0, "PBE0-D3(BJ)": 10.77, "r²SCAN-D4": 10.35, "B2GP-PLYP-D3(BJ)": 10.84, "CCSD(T)": 10.86}, "Hartree–Fock_orbitals_[binding_eV,kinetic_eV,electrons]": [[12.5, 28.2, 1], [12.9, 27.5, 2], [13.2, 23.6, 3], [13.2, 28.6, 2], [13.3, 47.5, 1, "moved to the ionisation energy"], [14.3, 29.6, 1], [15.0, 28.9, 1], [15.3, 66.7, 1], [15.4, 29.8, 1], [15.8, 59.7, 2], [16.1, 59.2, 1], [19.8, 76.7, 1], [24.2, 190.2, 1], [25.5, 203.5, 2], [26.0, 198.5, 2], [29.6, 15.8, 2], [29.9, 25.2, 1], [30.3, 29.6, 1], [34.8, 89.4, 1], [37.0, 84.9, 1], [73.9, 102.8, 3], [89.2, 107.3, 3], [115.9, 56.1, 1], [128.7, 57.6, 1], [561.2, 794.5, 2]], "BEB_cross_section_Å²": {"12 eV": 0.0409, "15 eV": 0.805, "20 eV": 3.05, "30 eV": 6.13, "50 eV": 8.9, "70 eV": 9.61, "100 eV": 9.53, "200 eV": 7.86, "500 eV": 4.81, "1000 eV": 2.98}, "its_peak": {"eV": 80, "Å²": 9.67}, "BEB_rate_coefficient_for_Maxwellian_electrons_m³_per_s": {"kT = 2 eV": {"value": 1.1e-16, "with_the_methods'_highest_and_lowest_ionisation_energies": [1.1e-16, 1.2e-16]}, "kT = 3 eV": {"value": 1.2e-15, "with_the_methods'_highest_and_lowest_ionisation_energies": [1.2e-15, 1.3e-15]}, "kT = 5 eV": {"value": 1e-14, "with_the_methods'_highest_and_lowest_ionisation_energies": [1e-14, 1e-14]}, "kT = 10 eV": {"value": 6e-14, "with_the_methods'_highest_and_lowest_ionisation_energies": [6e-14, 6.1e-14]}}, "on_G₀W₀'s_levels": {"G₀W₀_levels_[binding_eV,kinetic_eV,electrons,make-up]": [[11.3, 90.9, 1, "54% Cl 3p, 29% O 2p"], [11.6, 38.2, 1, "76% Cl 3p, 21% O 2p"], [12.0, 29.9, 1, "89% Cl 3p"], [12.1, 41.7, 1, "95% Cl 3p"], [12.1, 62.7, 1, "64% Cl 3p, 27% O 2p"], [12.3, 23.3, 1, "95% Cl 3p"], [12.5, 36.7, 1, "84% Cl 3p"], [12.6, 24.8, 1, "93% Cl 3p"], [12.6, 30.5, 1, "85% Cl 3p"], [13.2, 30.0, 1, "83% Cl 3p"], [13.2, 69.9, 1, "53% O 2p, 35% Cl 3p"], [13.3, 96.0, 1, "57% O 2p, 42% Fe 3d"], [13.8, 51.4, 2, "55% Cl 3p, 28% O 2p"], [14.0, 76.3, 1, "37% Fe 3d, 34% O 2p"], [14.4, 36.8, 1, "73% Cl 3p"], [14.8, 95.4, 1, "63% O 2p, 27% Fe 3d"], [16.1, 135.3, 1, "57% Fe 3d, 27% O 2p"], [16.1, 179.3, 2, "88% Fe 3d"], [16.7, 161.6, 2, "79% Fe 3d"], [25.3, 17.0, 4, "92% Cl 3s"], [29.2, 85.1, 1, "86% O 2s"], [30.2, 87.2, 1, "87% O 2s"], [65.8, 102.9, 3, "99% Fe 3p", "DFT's"], [70.8, 105.2, 3, "99% Fe 3p", "DFT's"], [101.3, 55.9, 1, "98% Fe 3s", "DFT's"], [106.1, 56.7, 1, "98% Fe 3s", "DFT's"], [525.2, 793.9, 2, "100% O 1s", "DFT's"]], "BEB_cross_section_Å²": {"12 eV": 0.0326, "15 eV": 1.2, "20 eV": 3.69, "30 eV": 7.11, "50 eV": 10.2, "70 eV": 11.0, "100 eV": 11.0, "200 eV": 9.15, "500 eV": 5.66, "1000 eV": 3.52}, "its_peak": {"eV": 83, "Å²": 11.1}, "BEB_rate_coefficient_for_Maxwellian_electrons_m³_per_s": {"kT = 2 eV": 1.5e-16, "kT = 3 eV": 1.6e-15, "kT = 5 eV": 1.2e-14, "kT = 10 eV": 7e-14}, "agreement": "Its first level, at 11.28 eV, is 3% above ωB97M-V's vertical ionisation energy. Its peak is 14% above that on Hartree–Fock's levels, and its rate at kT = 3 eV is 30% above theirs."}, "in_ωB97M-V": {"dipole_moment_D": 0.78, "mean_polarisability_Å³": 9.82}, "atoms_in_ωB97X-D3(BJ)_Å": "Fe 0.000 0.000 0.000; O -0.228 -1.534 0.274; Cl -0.784 1.119 1.609; Cl 0.985 0.239 -1.852", "notes_on_the_results": {"doubts": ["In the reference determinant of B2GP-PLYP-D3(BJ), FeOCl2 is a mixture of spins (⟨S²⟩ is 6.64, against 6.00 for a pure quintet), which makes B2GP-PLYP-D3(BJ) less sure.", "In ωB97M-V, FeOCl2⁺ at the neutral's structure is a mixture of spins (⟨S²⟩ is 4.40, against 3.75 for a pure quartet), and no energy is corrected for that."]}, "run_times": ["ωB97X-D3(BJ) relaxations of a neutral species, with its vibrations, and its single points in four functionals and with spin–orbit coupling, and its ions at that structure, its Hartree–Fock orbitals and its dipole in small fields, in PySCF (4 atoms): 1,411 s on 4 vCPUs (AMD EPYC).", "ωB97X-D3(BJ) single points of a neutral and its cation, with the neutral's Hartree–Fock orbitals and G0W0 levels, in PySCF (4 atoms): 63 s on 4 vCPUs (AMD EPYC)."]}